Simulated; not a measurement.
{"formula": "CaVTeO6", "space_group": "P-31c", "property": "effective masses", "method": {"name": "r²SCAN without spin–orbit coupling or phonons, as the bare bands' conductivity masses, averaged over each edge's carriers at 300 K", "program": "The DFT code and BoltzTraP2 26.3.1", "known_error": "We have no test on magnets or on bands as narrow as its electrons' and holes', whose masses depend strongly on the functional, and whose real carriers often hop as small polarons."}, "notes": ["A carrier's mass is the harmonic mean over directions.", "The distance to the next band is the least at one k-point, among the states within 0.1 eV of the edge.", "The masses are averaged over magnetic domains.", "The moments are held in their order, which a real crystal may have lost at 300 K. Another order, even of nearly the same energy, can halve or double a heavy mass.", "Values are capped at 50 mₑ. A heavier mass is only rough, and the interpolation's noise can make it far too light.", "The remaining notes are on the crystal's structure and ground state.", "r²SCAN can choose the wrong magnetic order, or give one to a crystal that really has none."], "caution": "Some of these results are doubtful; see the notes after them.", "values": {"electron_mass_mₑ": 5.1, "electron_masses_by_direction_mₑ": {"in the ab plane": 3.4, "along c": "over 50"}, "electron_density_of_states_mass_mₑ": 9.1, "effective_density_of_conduction_states_at_300_K_per_cm3": 6.9e+20, "distance_to_the_next_conduction_band_of_its_spin_eV": 0.0, "hole_mass_mₑ": 16, "hole_masses_by_direction_mₑ": {"in the ab plane": 14, "along c": 20}, "hole_density_of_states_mass_mₑ": 11, "effective_density_of_valence_states_at_300_K_per_cm3": 9.2e+20, "distance_to_the_next_valence_band_of_its_spin_eV": 0.0}, "structure": {"cell": {"a": 5.126, "c": 10.03}, "sites": [["Ca", "2b", 0, 0, 0], ["V", "2c", "1/3", "2/3", 0.25], ["Te", "2d", "2/3", "1/3", 0.25], ["O", "12i", 0.0008, 0.3758, 0.6437]], "relaxed_in": "r²SCAN", "starting_structure": "a calculated one from the Alexandria database"}, "ground_state": {"method": "r²SCAN", "program": "dft", "energy_above_hull_meV_per_atom": 38, "magnetic_order": "antiferromagnetic"}, "notes_on_the_results": {"notes": ["Electrons: 3.44 mₑ in the ab plane and 440 along c, with a harmonic mean of 5.15. Their density-of-states mass, with all bands and valleys, is 9.12 mₑ. At the edge's own wavevector, the next band of its spin lies 0.02 eV higher. Among the states within 0.1 eV of the edge, that vertical distance falls to zero.", "The gap of these bands, 0.78 eV, is well under HSE06's, 2.89, but HSE06 can overstate the gaps of such compounds, so either may be the nearer.", "The magnetic cell is twice as large as the crystal's primitive cell. That folds the bands, so the next band can be the same one, brought from another wavevector.", "The remaining notes are on the crystal's structure and ground state.", "In its magnetic order, a distortion strains the crystal by up to 1.7% and shifts atoms by up to 0.05 Å, which is averaged out in the structure that is given.", "Without a U, the gap in r²SCAN of a compound with moments on an open d shell can be several times too narrow."]}, "run_times": {"this_property": ["r²SCAN single point with band energies, 5 runs (36 atoms, 128 k-points, spin-polarised): from 49 s (bands at 38 k-points) to 3.7 min (bands at 320 k-points) on 16 vCPUs, summing to 10 min.", "BoltzTraP2, band interpolation and Boltzmann transport (36 atoms, 12 bands, 500 irreducible k-points): 4 s on 4 vCPUs (AMD EPYC).", "Together these used 2.7 vCPU-hours."]}}